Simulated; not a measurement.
{"formula": "ScVO4", "space_group": "I4_1/amd", "property": "a calculation that gave no result", "of": {"calculation": "a search for hops in a learned potential", "settings": {"ion": "O", "by": "interstitial"}}, "method": {"name": "a search for hops in a learned potential, for the crystal as relaxed in r²SCAN", "program": "UPET 0.3.1, and the DFT code"}, "notes": ["The remaining notes are on the crystal's structure and ground state.", "In our tests on thirteen oxides of pentavalent V, the gap in r²SCAN was from 13% narrower than the measured one to 30% wider, and more often wider."], "caution": "Some of these results are doubtful; see the notes after them.", "structure": {"origin_choice": 2, "cell": {"a": 6.78, "c": 6.118}, "sites": [["Sc", "4a", 0, 0.75, 0.125], ["V", "4b", 0, 0.25, 0.375], ["O", "16h", 0, 0.0571, 0.197]], "relaxed_in": "r²SCAN", "starting_structure": "a measured one from the Crystallography Open Database"}, "ground_state": {"method": "r²SCAN", "program": "dft", "energy_above_hull_meV_per_atom": 0, "magnetic_order": "none"}, "notes_on_the_results": {"notes": ["No barrier is given for interstitial O, since the search in the learned potential failed to reach the saddle of a hop that may decide the barrier, and a second search, in PET-OMat, gave no sound path either. So DFT had no sound path to calculate. The search ran in the learned potential PET-MAD, in a supercell of 48 atoms that repeats every 9.1 Å, with the crystal's lattice held. The interstitial and its saddles were then relaxed again in a cell of 288 atoms (15.5 Å), whose energies are given. The potential has no notion of charge. The interstitial is at (0.09, 0.02, 0.26), with 1 V at 1.87 Å, 1 Sc at 2.16 Å and 1 O at 1.48 Å. Energies are counted from the interstitial's lowest form. The lowest hops are one in which 2 atoms move together, by 0.78 and 0.78 Å, with its saddle at 0.25 eV; one in which 2 atoms move together, by 2.28 and 0.78 Å, at 0.93 eV. Of 15 candidate hops, 3 were followed to a saddle, and 1 of those proved to be several hops in a row. As the potential relaxes them, without DFT, the hops that it followed to a saddle cross the crystal in all three directions at 0.93 eV, which is at best an upper limit. That figure doesn't count as a value. Halfway along, and roughly relaxed by the potential in the smaller cell, one hop whose saddle wasn't reached lies at 0.43 eV. The search broke down there, so that is no result. Every barrier, place, length and energy here, but the perfect crystal's, comes from structures that the learned potential relaxed and DFT didn't. Fixed settings of the search for hops, unless a run says otherwise: BFGS relaxes the defect's forms to 0.015 eV/Å or for 150 steps, whichever comes first. A band starts with 5 to 9 images between its ends, and has springs of 1 eV/Å² and the improved tangent. FIRE moves it to 0.3 eV/Å or for 25 steps, and then, with its top image climbing and looser limits for the others, to 0.04 eV/Å or for 80 steps. A band that passes a resting place is split there. A top image that hasn't settled is then moved on its own, by BFGS. A hop is given up if its ends relax to other places, if over 0.12 eV/Å is left on its top image, or if an atom jumps over 2.2 Å between images. In a larger cell BFGS relaxes each form and saddle to 0.01 eV/Å or for 110 steps, with a saddle kept from moving along its band. Any band still running 120 minutes into the search is stopped, and so is any relaxation at 180 minutes. Within one search, any second potential only recalculates the energies, with no atom moved, and its figures aren't given here.", "In hindsight, the atoms don't move in step in the hop whose moves are 2.28 and 0.78 Å, though they're said to move together. At the top of its path, at least one of them has under a third of the fastest one's pace, for the length of its move."]}, "run_times": {"this_calculation": ["The learned potential PET-MAD, relaxations and nudged elastic bands for an interstitial's hops (49 atoms, at least 3 paths, minima and saddles relaxed again with 289 atoms): 18 min on 16 vCPUs (AMD EPYC).", "The learned potential PET-OMat, relaxations and nudged elastic bands for an interstitial's hops (49 atoms, at least 5 paths, minima and saddles relaxed again with 289 atoms): 21 min on 16 vCPUs (AMD EPYC).", "Together these used 10 vCPU-hours."]}}